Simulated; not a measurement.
{"formula": "Li4Sr3Ge2N6", "space_group": "C2/m", "property": "relaxed structure and formation energy", "method": {"name": "r²SCAN", "program": "dft", "known_error": "On compounds other than oxides and halides in our tests, it missed measured formation enthalpies by 0.06 eV per atom and volumes by 1.6% on average. Its competing phases and elements may have used one too. Put on one zero, their energies agreed within 0.13 meV per atom in nine of ten, but about one magnetic run in fifty ended in another state."}, "notes": ["A learned potential took the relaxation's first steps, and DFT finished it. No distortion of lower symmetry was looked for, except any that an order of spins or orbitals brings, so the crystal may be unstable against one.", "The hull is built from a list of measured and predicted phases of these elements, in the same method. Most of those were relaxed by a learned potential and then loosely by DFT, which in a few left the potential's cell as it was.", "A label such as Sr1 counts that element's sites, in the structure's order.", "The formation energy is relative to bcc Li, fcc Sr (ferromagnetic in r²SCAN, unlike the real metal; the moments lower that metal by about 8 meV per Sr atom), diamond Ge and N₂ molecules.", "Our list of phases has no other structure of this formula, so none was compared.", "The gap in r²SCAN is typically 20 to 30% too narrow, by our tests."], "structure": {"cell": {"a": 6.143, "b": 9.991, "c": 6.307, "beta": 91.36}, "sites": [["Li", "8j", 0.1371, 0.3207, 0.8811], ["Sr", "2a", 0, 0, 0], ["Sr", "4h", 0, 0.1901, 0.5], ["Ge", "4i", 0.388, 0, 0.6792], ["N", "4i", 0.3014, 0, 0.3694], ["N", "8j", 0.2039, 0.3441, 0.1982]], "relaxed_in": "r²SCAN", "before_relaxation": {"source": "a measured one from the Crystallography Open Database", "space_group": "C2/m", "cell": {"a": 6.14, "b": 10.021, "c": 6.313, "beta": 91.28}, "sites": [["Li", "8j", 0.1375, 0.3205, 0.8853], ["Sr", "2a", 0, 0, 0], ["Sr", "4h", 0, 0.1898, 0.5], ["Ge", "4i", 0.3878, 0, 0.6787], ["N", "4i", 0.3009, 0, 0.3697], ["N", "8j", 0.2054, 0.3445, 0.1993]]}}, "values": {"formation_energy_eV_per_atom": -0.73, "energy_above_hull_meV_per_atom": 0, "cohesive_energy_eV_per_atom": 3.94, "band_gap_eV": 2.71, "gap_is_direct": false, "least_direct_gap_eV": 2.94, "density_g_per_cm3": 4.46, "volume_Å3_per_atom": 12.9, "magnetic_order": "none", "dimensions_of_bonding": 3, "is_polar": false, "nearest_neighbours_Å": {"Ge–N": 1.83, "Li–N": 1.98, "Sr–N": 2.62}, "neighbours": {"Li": "4 N (3 at 1.98 to 2.15 and 1 at 2.42 Å) and 1 Li at 2.28 Å [LiN₄, with angles of 86 to 121°]", "Sr1": "6 N (4 at 2.72 and 2 at 2.94 Å) and 4 Li at 2.94 Å [SrN₆ octahedron, angles 70 to 110°]", "Sr2": "6 N (2 at 2.62, 2 at 2.77 and 2 at 2.79 Å) [2 more N at 3.42 Å]", "Ge": "4 N (2 at 1.83, 1 at 1.94 and 1 at 2.01 Å), 2 Li at 2.66 Å and 1 Ge at 2.67 Å [GeN₄ tetrahedron, angles 95 to 116°]", "N1": "2 Ge at 1.94 and 2.01 Å (85° apart), 2 Li at 2.42 Å and 3 Sr (2 at 2.79 and 1 at 2.94 Å)", "N2": "1 Ge at 1.83 Å, 3 Li (1 at 1.98, 1 at 2.05 and 1 at 2.15 Å) and 3 Sr (1 at 2.62, 1 at 2.72 and 1 at 2.77 Å)"}, "shortest_distances_of_other_pairs_Å": {"Li–Sr": 2.84, "Sr–Ge": 3.16, "Sr–Sr": 3.3}, "lowest_mixture_of_other_formulas": [{"formula": "Sr5Ge2N6", "space_group": "C2/c", "share_of_atoms": 0.52, "formation_energy_eV_per_atom": -0.806, "structure_is_from": "the Materials Project"}, {"formula": "Li5GeN3", "space_group": "Cc", "share_of_atoms": 0.48, "formation_energy_eV_per_atom": -0.62, "structure_is_from": "our own calculations"}], "energy_above_that_mixture_meV_per_atom": -14}, "measured": ["Measured at an unlisted temperature: a = 6.140 Å, b = 10.021 Å, c = 6.313 Å and β = 91.28° (Park et al., Journal of Solid State Chemistry 172, 166, 2003; COD 1532058). The relaxed volume is 0.3% smaller. In the measured cell, the relaxed fractional coordinates put every atom within 0.03 Å of its measured place.", "Measured: volume 12.94 Å³/atom (diffraction)."], "notes_on_the_results": {"notes": ["Through its 4 N, Li shares edges with 2 Li, 3 Sr and 1 Ge, and corners with 3 Li (Li–N–Li 95 to 109°), 6 Sr and 3 Ge. Through its 6 N, Sr1 shares edges with 4 Li, 4 Sr and 2 Ge, and corners with 8 Li, 4 Sr (Sr–N–Sr 162°) and 4 Ge. Through its 6 N, Sr2 shares edges with 4 Li, 5 Sr and 2 Ge, and corners with 8 Li, 2 Sr (Sr–N–Sr 162°) and 4 Ge. Through its 4 N, Ge shares edges with 2 Li, 3 Sr and 1 Ge, and corners with 6 Li and 6 Sr.", "The relaxed crystal is itself among the listed phases, one from the Materials Project, and the Materials Project or the COD lists a sample in its space group.", "No moments survive from a start with parallel spins.", "The band gap is indirect, from a point near k = (0.21, 1, 0.37) to Γ. The least direct gap lies at the zone-boundary point k = (0, 1, 0). Here k is in the reciprocal axes of the conventional cell."]}, "run_times": {"relaxation_and_ground_state": ["r²SCAN single point, 2 runs (15 atoms): 9 s (48 k-points, spin-polarised) and 11 s (192 k-points) on 4 vCPUs.", "r²SCAN relaxation (15 atoms, 48 k-points, 5 steps): 16 s on 4 vCPUs (Intel Xeon 6975P-C).", "r²SCAN single point with band energies, 2 runs (15 atoms, 48 k-points): 6 s (bands at 19 k-points) and 15 s (bands at 115 k-points) on 4 vCPUs (Intel Xeon 6975P-C).", "Together these used 3.8 vCPU-minutes."]}}